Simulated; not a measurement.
{"series": "A molecule breaks one of a surface atom's bonds (the etchant: CF₄; the proton's relay: none; the atom's end groups: F; the atom's bonds to the solid: 3; the kind of bond: one to the solid)", "what_changes": "the surface and its site", "about": "These values are gathered from the members' own records, and the series may have further members that aren't given here. A pair of members is compared in the methods that have both. The methods disagree on it if two put it in opposite orders, each by more than any stated margin, and it's otherwise too close to tell if one is within that margin. Signs are counted likewise. A percentage is null where the mean size is within the margin. Agreement between methods doesn't show that they're right.", "quantities": [{"quantity": "the barrier from the lowest earlier minimum on the surface to the saddle, in eV", "methods_and_checks": [{"for": ["amorphous SiO₂ with 4.1 F per nm²; site 1; (*O)₃SiF; bond to *O (a back bond)", "amorphous SiO₂ with 4.1 OH per nm²; site 1; (*O)₃SiF; bond to *O (a back bond)", "α-cristobalite SiO₂(101) with 4.9 F per nm²; site 1; (*O)₃SiF; bond to *O (a back bond)", "α-cristobalite SiO₂(101) with 4.9 single silanols per nm²; site 1; (*O)₃SiF; bond to *O (a back bond)", "β-Si₃N₄(0001) with 6.0 F and 6.0 NH per nm²; site 1; (*N)₂(*NH)SiF; bond to *NH (a back bond)"], "about": "Plane-wave PAW DFT on slabs in VASP 6.6.1, with no zero-point terms. A learned potential proposed the structures, r²SCAN+rVV10 converged them, and any other method is a single point on those. Where 17 saddles from the same search were set against experiments, mostly for small molecules on silicon and metals, r²SCAN+rVV10's energy from the gas was off by 0.38 eV on average (70% of their mean size), and too low in 16. Against seven measured activation energies of eliminations from silanes, halodisilanes and germanes in the gas, r²SCAN+rVV10 with zero-point terms was off by 0.18 eV on average (8%), and missed our mark on the changes between like reactions (0.28 eV off, or about 100% of their mean size). On those molecules ωB97M-V (7%) and CCSD(T) (5%) met our marks. The highest step of one atom's removal didn't predict the measured activation energies of eight whole etches of Si and SiO₂, and missed our mark. Three of those, all by halogens or their atoms, had a stage for which no path to a stable product was found, and the other five were off by 0.8 eV on average (about 80%). These checks, and any counts of repeated searches, are from calculations in our DFT code, another code. The quickest 26 of 28 steps that were searched afresh in both codes had the same sort of outcome, though in one a search found only a part of the path. Their r²SCAN+rVV10 barriers and other energies differed by a mean 0.018 eV (under 2%), and by at most 0.05 eV but for two reaction energies (0.13 and 0.28 eV), whose searches probably found different products. The other 2 weren't compared. RPBE has no dispersion term, so can put a state that dispersion binds, as it does a large adsorbed molecule, far too high. The methods' agreement is therefore also counted without it. A value “on a cluster” is a hybrid's on the slab, corrected to the named method on a cluster that is cut from it, and so isn't independent of that hybrid's."}, {"for": ["amorphous Si₃N₄ with 4.3 F and 4.3 NH per nm²; site 1; (*N)₃SiF; bond to *N (a back bond)", "amorphous Si₃N₄ with 4.3 F and 4.3 NH per nm²; site 2; (*N)₂(*NH)SiF; bond to *NH (a back bond)"], "about": "Plane-wave PAW DFT on slabs in VASP 6.6.1, with no zero-point terms. A learned potential proposed the structures, r²SCAN+rVV10 converged them, and any other method is a single point on those. Where 17 saddles from the same search were set against experiments, mostly for small molecules on silicon and metals, r²SCAN+rVV10's energy from the gas was off by 0.38 eV on average (70% of their mean size), and too low in 16. Against seven measured activation energies of eliminations from silanes, halodisilanes and germanes in the gas, r²SCAN+rVV10 with zero-point terms was off by 0.18 eV on average (8%), and missed our mark on the changes between like reactions (0.28 eV off, or about 100% of their mean size). On those molecules ωB97M-V (7%) and CCSD(T) (5%) met our marks. The highest step of one atom's removal didn't predict the measured activation energies of eight whole etches of Si and SiO₂, and missed our mark. Three of those, all by halogens or their atoms, had a stage for which no path to a stable product was found, and the other five were off by 0.8 eV on average (about 80%). These checks, and any counts of repeated searches, are from calculations in our DFT code, another code. The quickest 26 of 28 steps that were searched afresh in both codes had the same sort of outcome, though in one a search found only a part of the path. Their r²SCAN+rVV10 barriers and other energies differed by a mean 0.018 eV (under 2%), and by at most 0.05 eV but for two reaction energies (0.13 and 0.28 eV), whose searches probably found different products. The other 2 weren't compared. RPBE has no dispersion term, so can put a state that dispersion binds, as it does a large adsorbed molecule, far too high. The methods' agreement is therefore also counted without it."}], "members": [{"member": "amorphous SiO₂ with 4.1 F per nm²; site 1; (*O)₃SiF; bond to *O (a back bond)", "note": "Its own record lists a doubt.", "r²SCAN+rVV10": 3.32, "CCSD(T) on a cluster": 3.74, "HSE06-D3(BJ)": 3.65, "rev-vdW-DF2": 3.15, "RPBE": 3.61, "ωB97M-V on a cluster": 3.57}, {"member": "amorphous SiO₂ with 4.1 OH per nm²; site 1; (*O)₃SiF; bond to *O (a back bond)", "note": "Its own record lists a doubt. It counts from a form of the surface 0.25 eV below the prepared one.", "r²SCAN+rVV10": 3.0, "CCSD(T) on a cluster": 3.32, "HSE06-D3(BJ)": 3.29, "rev-vdW-DF2": 2.88, "RPBE": 3.27, "ωB97M-V on a cluster": 3.19}, {"member": "amorphous Si₃N₄ with 4.3 F and 4.3 NH per nm²; site 1; (*N)₃SiF; bond to *N (a back bond)", "note": "Its own record lists a doubt.", "r²SCAN+rVV10": 3.64, "HSE06-D3(BJ)": 4.14, "rev-vdW-DF2": 3.44, "RPBE": 3.9}, {"member": "amorphous Si₃N₄ with 4.3 F and 4.3 NH per nm²; site 2; (*N)₂(*NH)SiF; bond to *NH (a back bond)", "note": "Other bonds changed too, so its value isn't this step's."}, {"member": "α-cristobalite SiO₂(101) with 4.9 F per nm²; site 1; (*O)₃SiF; bond to *O (a back bond)", "r²SCAN+rVV10": 3.37, "CCSD(T) on a cluster": 3.85, "HSE06-D3(BJ)": 3.7, "rev-vdW-DF2": 3.21, "RPBE": 3.56, "ωB97M-V on a cluster": 3.64}, {"member": "α-cristobalite SiO₂(101) with 4.9 single silanols per nm²; site 1; (*O)₃SiF; bond to *O (a back bond)", "r²SCAN+rVV10": 3.33, "CCSD(T) on a cluster": 3.86, "HSE06-D3(BJ)": 3.71, "rev-vdW-DF2": 3.23, "RPBE": 3.73, "ωB97M-V on a cluster": 3.64}, {"member": "β-Si₃N₄(0001) with 6.0 F and 6.0 NH per nm²; site 1; (*N)₂(*NH)SiF; bond to *NH (a back bond)", "note": "Its own record lists a doubt.", "r²SCAN+rVV10": 4.45, "CCSD(T) on a cluster": 5.17, "HSE06-D3(BJ)": 4.96, "rev-vdW-DF2": 4.21, "RPBE": 4.8, "ωB97M-V on a cluster": 5.01}], "agreement": {"margin": 0.03, "all methods but CCSD(T) on a cluster and RPBE and ωB97M-V on a cluster": {"on_each_member's_sign": {"agree": 6, "disagree": 0}, "on_each_pair's_order": {"agree": 13, "disagree": 0, "too_close_to_tell": 2}}, "all methods": {"on_each_member's_sign": {"agree": 6, "disagree": 0}, "on_each_pair's_order": {"agree": 12, "disagree": 2, "too_close_to_tell": 1}}, "HSE06-D3(BJ) against r²SCAN+rVV10": {"on_each_member's_sign": {"agree": 6, "disagree": 0}, "on_each_pair's_order": {"agree": 13, "disagree": 0, "too_close_to_tell": 2}, "mean_difference": 0.39, "mean_absolute_difference_as_percent_of_the_mean_size": 11.1, "mean_absolute_difference_in_changes_between_members_as_percent_of_their_mean_size": 20.1}, "rev-vdW-DF2 against r²SCAN+rVV10": {"on_each_member's_sign": {"agree": 6, "disagree": 0}, "on_each_pair's_order": {"agree": 13, "disagree": 0, "too_close_to_tell": 2}, "mean_difference": -0.165, "mean_absolute_difference_as_percent_of_the_mean_size": 4.7, "mean_absolute_difference_in_changes_between_members_as_percent_of_their_mean_size": 11.5}, "RPBE against r²SCAN+rVV10": {"on_each_member's_sign": {"agree": 6, "disagree": 0}, "on_each_pair's_order": {"agree": 12, "disagree": 2, "too_close_to_tell": 1}, "mean_difference": 0.293, "mean_absolute_difference_as_percent_of_the_mean_size": 8.3, "mean_absolute_difference_in_changes_between_members_as_percent_of_their_mean_size": 16.2}, "CCSD(T) on a cluster against r²SCAN+rVV10": {"on_each_member's_sign": {"agree": 5, "disagree": 0}, "on_each_pair's_order": {"agree": 8, "disagree": 0, "too_close_to_tell": 2}, "mean_difference": 0.494, "mean_absolute_difference_as_percent_of_the_mean_size": 14.1, "mean_absolute_difference_in_changes_between_members_as_percent_of_their_mean_size": 30.8}, "ωB97M-V on a cluster against r²SCAN+rVV10": {"on_each_member's_sign": {"agree": 5, "disagree": 0}, "on_each_pair's_order": {"agree": 8, "disagree": 0, "too_close_to_tell": 2}, "mean_difference": 0.316, "mean_absolute_difference_as_percent_of_the_mean_size": 9.0, "mean_absolute_difference_in_changes_between_members_as_percent_of_their_mean_size": 27.1}}}, {"quantity": "the largest rise on the whole way from the reactants to the products, any desorption included, in eV", "methods_and_checks": [{"for": ["amorphous SiO₂ with 4.1 F per nm²; site 1; (*O)₃SiF; bond to *O (a back bond)", "amorphous SiO₂ with 4.1 OH per nm²; site 1; (*O)₃SiF; bond to *O (a back bond)", "α-cristobalite SiO₂(101) with 4.9 F per nm²; site 1; (*O)₃SiF; bond to *O (a back bond)", "α-cristobalite SiO₂(101) with 4.9 single silanols per nm²; site 1; (*O)₃SiF; bond to *O (a back bond)", "β-Si₃N₄(0001) with 6.0 F and 6.0 NH per nm²; site 1; (*N)₂(*NH)SiF; bond to *NH (a back bond)"], "about": "Plane-wave PAW DFT on slabs in VASP 6.6.1, with no zero-point terms. A learned potential proposed the structures, r²SCAN+rVV10 converged them, and any other method is a single point on those. Where 17 saddles from the same search were set against experiments, mostly for small molecules on silicon and metals, r²SCAN+rVV10's energy from the gas was off by 0.38 eV on average (70% of their mean size), and too low in 16. Against seven measured activation energies of eliminations from silanes, halodisilanes and germanes in the gas, r²SCAN+rVV10 with zero-point terms was off by 0.18 eV on average (8%), and missed our mark on the changes between like reactions (0.28 eV off, or about 100% of their mean size). On those molecules ωB97M-V (7%) and CCSD(T) (5%) met our marks. The highest step of one atom's removal didn't predict the measured activation energies of eight whole etches of Si and SiO₂, and missed our mark. Three of those, all by halogens or their atoms, had a stage for which no path to a stable product was found, and the other five were off by 0.8 eV on average (about 80%). These checks, and any counts of repeated searches, are from calculations in our DFT code, another code. The quickest 26 of 28 steps that were searched afresh in both codes had the same sort of outcome, though in one a search found only a part of the path. Their r²SCAN+rVV10 barriers and other energies differed by a mean 0.018 eV (under 2%), and by at most 0.05 eV but for two reaction energies (0.13 and 0.28 eV), whose searches probably found different products. The other 2 weren't compared. RPBE has no dispersion term, so can put a state that dispersion binds, as it does a large adsorbed molecule, far too high. The methods' agreement is therefore also counted without it. A value “on a cluster” is a hybrid's on the slab, corrected to the named method on a cluster that is cut from it, and so isn't independent of that hybrid's."}, {"for": ["amorphous Si₃N₄ with 4.3 F and 4.3 NH per nm²; site 1; (*N)₃SiF; bond to *N (a back bond)", "amorphous Si₃N₄ with 4.3 F and 4.3 NH per nm²; site 2; (*N)₂(*NH)SiF; bond to *NH (a back bond)"], "about": "Plane-wave PAW DFT on slabs in VASP 6.6.1, with no zero-point terms. A learned potential proposed the structures, r²SCAN+rVV10 converged them, and any other method is a single point on those. Where 17 saddles from the same search were set against experiments, mostly for small molecules on silicon and metals, r²SCAN+rVV10's energy from the gas was off by 0.38 eV on average (70% of their mean size), and too low in 16. Against seven measured activation energies of eliminations from silanes, halodisilanes and germanes in the gas, r²SCAN+rVV10 with zero-point terms was off by 0.18 eV on average (8%), and missed our mark on the changes between like reactions (0.28 eV off, or about 100% of their mean size). On those molecules ωB97M-V (7%) and CCSD(T) (5%) met our marks. The highest step of one atom's removal didn't predict the measured activation energies of eight whole etches of Si and SiO₂, and missed our mark. Three of those, all by halogens or their atoms, had a stage for which no path to a stable product was found, and the other five were off by 0.8 eV on average (about 80%). These checks, and any counts of repeated searches, are from calculations in our DFT code, another code. The quickest 26 of 28 steps that were searched afresh in both codes had the same sort of outcome, though in one a search found only a part of the path. Their r²SCAN+rVV10 barriers and other energies differed by a mean 0.018 eV (under 2%), and by at most 0.05 eV but for two reaction energies (0.13 and 0.28 eV), whose searches probably found different products. The other 2 weren't compared. RPBE has no dispersion term, so can put a state that dispersion binds, as it does a large adsorbed molecule, far too high. The methods' agreement is therefore also counted without it."}], "members": [{"member": "amorphous SiO₂ with 4.1 F per nm²; site 1; (*O)₃SiF; bond to *O (a back bond)", "note": "Its own record lists a doubt.", "r²SCAN+rVV10": 3.32, "CCSD(T) on a cluster": 3.74, "HSE06-D3(BJ)": 3.65, "rev-vdW-DF2": 3.15, "RPBE": 3.84, "ωB97M-V on a cluster": 3.57}, {"member": "amorphous SiO₂ with 4.1 OH per nm²; site 1; (*O)₃SiF; bond to *O (a back bond)", "note": "Its own record lists a doubt. It counts from a form of the surface 0.25 eV below the prepared one.", "r²SCAN+rVV10": 3.0, "CCSD(T) on a cluster": 3.32, "HSE06-D3(BJ)": 3.29, "rev-vdW-DF2": 2.88, "RPBE": 3.53, "ωB97M-V on a cluster": 3.19}, {"member": "amorphous Si₃N₄ with 4.3 F and 4.3 NH per nm²; site 1; (*N)₃SiF; bond to *N (a back bond)", "note": "Its own record lists a doubt.", "r²SCAN+rVV10": 3.64, "HSE06-D3(BJ)": 4.14, "rev-vdW-DF2": 3.44, "RPBE": 4.03}, {"member": "amorphous Si₃N₄ with 4.3 F and 4.3 NH per nm²; site 2; (*N)₂(*NH)SiF; bond to *NH (a back bond)", "note": "Other bonds changed too, so its value isn't this step's."}, {"member": "α-cristobalite SiO₂(101) with 4.9 F per nm²; site 1; (*O)₃SiF; bond to *O (a back bond)", "r²SCAN+rVV10": 3.37, "CCSD(T) on a cluster": 3.85, "HSE06-D3(BJ)": 3.7, "rev-vdW-DF2": 3.21, "RPBE": 3.72, "ωB97M-V on a cluster": 3.64}, {"member": "α-cristobalite SiO₂(101) with 4.9 single silanols per nm²; site 1; (*O)₃SiF; bond to *O (a back bond)", "r²SCAN+rVV10": 3.33, "CCSD(T) on a cluster": 3.86, "HSE06-D3(BJ)": 3.71, "rev-vdW-DF2": 3.23, "RPBE": 3.86, "ωB97M-V on a cluster": 3.64}, {"member": "β-Si₃N₄(0001) with 6.0 F and 6.0 NH per nm²; site 1; (*N)₂(*NH)SiF; bond to *NH (a back bond)", "note": "Its own record lists a doubt.", "r²SCAN+rVV10": 4.45, "CCSD(T) on a cluster": 5.17, "HSE06-D3(BJ)": 4.96, "rev-vdW-DF2": 4.21, "RPBE": 4.99, "ωB97M-V on a cluster": 5.01}], "agreement": {"margin": 0.03, "all methods but CCSD(T) on a cluster and RPBE and ωB97M-V on a cluster": {"on_each_member's_sign": {"agree": 6, "disagree": 0}, "on_each_pair's_order": {"agree": 13, "disagree": 0, "too_close_to_tell": 2}}, "all methods": {"on_each_member's_sign": {"agree": 6, "disagree": 0}, "on_each_pair's_order": {"agree": 12, "disagree": 2, "too_close_to_tell": 1}}, "HSE06-D3(BJ) against r²SCAN+rVV10": {"on_each_member's_sign": {"agree": 6, "disagree": 0}, "on_each_pair's_order": {"agree": 13, "disagree": 0, "too_close_to_tell": 2}, "mean_difference": 0.39, "mean_absolute_difference_as_percent_of_the_mean_size": 11.1, "mean_absolute_difference_in_changes_between_members_as_percent_of_their_mean_size": 20.1}, "rev-vdW-DF2 against r²SCAN+rVV10": {"on_each_member's_sign": {"agree": 6, "disagree": 0}, "on_each_pair's_order": {"agree": 13, "disagree": 0, "too_close_to_tell": 2}, "mean_difference": -0.165, "mean_absolute_difference_as_percent_of_the_mean_size": 4.7, "mean_absolute_difference_in_changes_between_members_as_percent_of_their_mean_size": 11.5}, "RPBE against r²SCAN+rVV10": {"on_each_member's_sign": {"agree": 6, "disagree": 0}, "on_each_pair's_order": {"agree": 12, "disagree": 2, "too_close_to_tell": 1}, "mean_difference": 0.477, "mean_absolute_difference_as_percent_of_the_mean_size": 13.5, "mean_absolute_difference_in_changes_between_members_as_percent_of_their_mean_size": 16.7}, "CCSD(T) on a cluster against r²SCAN+rVV10": {"on_each_member's_sign": {"agree": 5, "disagree": 0}, "on_each_pair's_order": {"agree": 8, "disagree": 0, "too_close_to_tell": 2}, "mean_difference": 0.494, "mean_absolute_difference_as_percent_of_the_mean_size": 14.1, "mean_absolute_difference_in_changes_between_members_as_percent_of_their_mean_size": 30.8}, "ωB97M-V on a cluster against r²SCAN+rVV10": {"on_each_member's_sign": {"agree": 5, "disagree": 0}, "on_each_pair's_order": {"agree": 8, "disagree": 0, "too_close_to_tell": 2}, "mean_difference": 0.316, "mean_absolute_difference_as_percent_of_the_mean_size": 9.0, "mean_absolute_difference_in_changes_between_members_as_percent_of_their_mean_size": 27.1}}}, {"quantity": "the saddle's energy from the gas, in eV", "methods_and_checks": [{"for": ["amorphous SiO₂ with 4.1 F per nm²; site 1; (*O)₃SiF; bond to *O (a back bond)", "amorphous SiO₂ with 4.1 OH per nm²; site 1; (*O)₃SiF; bond to *O (a back bond)", "α-cristobalite SiO₂(101) with 4.9 F per nm²; site 1; (*O)₃SiF; bond to *O (a back bond)", "α-cristobalite SiO₂(101) with 4.9 single silanols per nm²; site 1; (*O)₃SiF; bond to *O (a back bond)", "β-Si₃N₄(0001) with 6.0 F and 6.0 NH per nm²; site 1; (*N)₂(*NH)SiF; bond to *NH (a back bond)"], "about": "Plane-wave PAW DFT on slabs in VASP 6.6.1, with no zero-point terms. A learned potential proposed the structures, r²SCAN+rVV10 converged them, and any other method is a single point on those. Where 17 saddles from the same search were set against experiments, mostly for small molecules on silicon and metals, r²SCAN+rVV10's energy from the gas was off by 0.38 eV on average (70% of their mean size), and too low in 16. Against seven measured activation energies of eliminations from silanes, halodisilanes and germanes in the gas, r²SCAN+rVV10 with zero-point terms was off by 0.18 eV on average (8%), and missed our mark on the changes between like reactions (0.28 eV off, or about 100% of their mean size). On those molecules ωB97M-V (7%) and CCSD(T) (5%) met our marks. The highest step of one atom's removal didn't predict the measured activation energies of eight whole etches of Si and SiO₂, and missed our mark. Three of those, all by halogens or their atoms, had a stage for which no path to a stable product was found, and the other five were off by 0.8 eV on average (about 80%). These checks, and any counts of repeated searches, are from calculations in our DFT code, another code. The quickest 26 of 28 steps that were searched afresh in both codes had the same sort of outcome, though in one a search found only a part of the path. Their r²SCAN+rVV10 barriers and other energies differed by a mean 0.018 eV (under 2%), and by at most 0.05 eV but for two reaction energies (0.13 and 0.28 eV), whose searches probably found different products. The other 2 weren't compared. RPBE has no dispersion term, so can put a state that dispersion binds, as it does a large adsorbed molecule, far too high. The methods' agreement is therefore also counted without it. A value “on a cluster” is a hybrid's on the slab, corrected to the named method on a cluster that is cut from it, and so isn't independent of that hybrid's."}, {"for": ["amorphous Si₃N₄ with 4.3 F and 4.3 NH per nm²; site 1; (*N)₃SiF; bond to *N (a back bond)", "amorphous Si₃N₄ with 4.3 F and 4.3 NH per nm²; site 2; (*N)₂(*NH)SiF; bond to *NH (a back bond)"], "about": "Plane-wave PAW DFT on slabs in VASP 6.6.1, with no zero-point terms. A learned potential proposed the structures, r²SCAN+rVV10 converged them, and any other method is a single point on those. Where 17 saddles from the same search were set against experiments, mostly for small molecules on silicon and metals, r²SCAN+rVV10's energy from the gas was off by 0.38 eV on average (70% of their mean size), and too low in 16. Against seven measured activation energies of eliminations from silanes, halodisilanes and germanes in the gas, r²SCAN+rVV10 with zero-point terms was off by 0.18 eV on average (8%), and missed our mark on the changes between like reactions (0.28 eV off, or about 100% of their mean size). On those molecules ωB97M-V (7%) and CCSD(T) (5%) met our marks. The highest step of one atom's removal didn't predict the measured activation energies of eight whole etches of Si and SiO₂, and missed our mark. Three of those, all by halogens or their atoms, had a stage for which no path to a stable product was found, and the other five were off by 0.8 eV on average (about 80%). These checks, and any counts of repeated searches, are from calculations in our DFT code, another code. The quickest 26 of 28 steps that were searched afresh in both codes had the same sort of outcome, though in one a search found only a part of the path. Their r²SCAN+rVV10 barriers and other energies differed by a mean 0.018 eV (under 2%), and by at most 0.05 eV but for two reaction energies (0.13 and 0.28 eV), whose searches probably found different products. The other 2 weren't compared. RPBE has no dispersion term, so can put a state that dispersion binds, as it does a large adsorbed molecule, far too high. The methods' agreement is therefore also counted without it."}], "members": [{"member": "amorphous SiO₂ with 4.1 F per nm²; site 1; (*O)₃SiF; bond to *O (a back bond)", "note": "Its own record lists a doubt.", "r²SCAN+rVV10": 2.98, "CCSD(T) on a cluster": 3.5, "HSE06-D3(BJ)": 3.42, "rev-vdW-DF2": 2.9, "RPBE": 3.84, "ωB97M-V on a cluster": 3.32}, {"member": "amorphous SiO₂ with 4.1 OH per nm²; site 1; (*O)₃SiF; bond to *O (a back bond)", "note": "Its own record lists a doubt. It counts from a form of the surface 0.25 eV below the prepared one.", "r²SCAN+rVV10": 2.64, "CCSD(T) on a cluster": 3.06, "HSE06-D3(BJ)": 3.04, "rev-vdW-DF2": 2.6, "RPBE": 3.53, "ωB97M-V on a cluster": 2.92}, {"member": "amorphous Si₃N₄ with 4.3 F and 4.3 NH per nm²; site 1; (*N)₃SiF; bond to *N (a back bond)", "note": "Its own record lists a doubt.", "r²SCAN+rVV10": 3.33, "HSE06-D3(BJ)": 3.91, "rev-vdW-DF2": 3.19, "RPBE": 4.03}, {"member": "amorphous Si₃N₄ with 4.3 F and 4.3 NH per nm²; site 2; (*N)₂(*NH)SiF; bond to *NH (a back bond)", "note": "Other bonds changed too, so its value isn't this step's."}, {"member": "α-cristobalite SiO₂(101) with 4.9 F per nm²; site 1; (*O)₃SiF; bond to *O (a back bond)", "r²SCAN+rVV10": 3.13, "CCSD(T) on a cluster": 3.69, "HSE06-D3(BJ)": 3.56, "rev-vdW-DF2": 3.04, "RPBE": 3.72, "ωB97M-V on a cluster": 3.47}, {"member": "α-cristobalite SiO₂(101) with 4.9 single silanols per nm²; site 1; (*O)₃SiF; bond to *O (a back bond)", "r²SCAN+rVV10": 3.09, "CCSD(T) on a cluster": 3.69, "HSE06-D3(BJ)": 3.56, "rev-vdW-DF2": 3.06, "RPBE": 3.86, "ωB97M-V on a cluster": 3.46}, {"member": "β-Si₃N₄(0001) with 6.0 F and 6.0 NH per nm²; site 1; (*N)₂(*NH)SiF; bond to *NH (a back bond)", "note": "Its own record lists a doubt.", "r²SCAN+rVV10": 4.17, "CCSD(T) on a cluster": 4.99, "HSE06-D3(BJ)": 4.79, "rev-vdW-DF2": 4.01, "RPBE": 4.99, "ωB97M-V on a cluster": 4.83}], "agreement": {"margin": 0.03, "all methods but CCSD(T) on a cluster and RPBE and ωB97M-V on a cluster": {"on_each_member's_sign": {"agree": 6, "disagree": 0}, "on_each_pair's_order": {"agree": 14, "disagree": 0, "too_close_to_tell": 1}}, "all methods": {"on_each_member's_sign": {"agree": 6, "disagree": 0}, "on_each_pair's_order": {"agree": 12, "disagree": 2, "too_close_to_tell": 1}}, "HSE06-D3(BJ) against r²SCAN+rVV10": {"on_each_member's_sign": {"agree": 6, "disagree": 0}, "on_each_pair's_order": {"agree": 14, "disagree": 0, "too_close_to_tell": 1}, "mean_difference": 0.49, "mean_absolute_difference_as_percent_of_the_mean_size": 15.2, "mean_absolute_difference_in_changes_between_members_as_percent_of_their_mean_size": 18.1}, "rev-vdW-DF2 against r²SCAN+rVV10": {"on_each_member's_sign": {"agree": 6, "disagree": 0}, "on_each_pair's_order": {"agree": 14, "disagree": 0, "too_close_to_tell": 1}, "mean_difference": -0.09, "mean_absolute_difference_as_percent_of_the_mean_size": 2.8, "mean_absolute_difference_in_changes_between_members_as_percent_of_their_mean_size": 11.0}, "RPBE against r²SCAN+rVV10": {"on_each_member's_sign": {"agree": 6, "disagree": 0}, "on_each_pair's_order": {"agree": 12, "disagree": 2, "too_close_to_tell": 1}, "mean_difference": 0.772, "mean_absolute_difference_as_percent_of_the_mean_size": 23.9, "mean_absolute_difference_in_changes_between_members_as_percent_of_their_mean_size": 23.2}, "CCSD(T) on a cluster against r²SCAN+rVV10": {"on_each_member's_sign": {"agree": 5, "disagree": 0}, "on_each_pair's_order": {"agree": 9, "disagree": 0, "too_close_to_tell": 1}, "mean_difference": 0.584, "mean_absolute_difference_as_percent_of_the_mean_size": 18.2, "mean_absolute_difference_in_changes_between_members_as_percent_of_their_mean_size": 27.4}, "ωB97M-V on a cluster against r²SCAN+rVV10": {"on_each_member's_sign": {"agree": 5, "disagree": 0}, "on_each_pair's_order": {"agree": 9, "disagree": 0, "too_close_to_tell": 1}, "mean_difference": 0.398, "mean_absolute_difference_as_percent_of_the_mean_size": 12.4, "mean_absolute_difference_in_changes_between_members_as_percent_of_their_mean_size": 24.6}}}, {"quantity": "the adsorption energy, in eV", "methods_and_checks": [{"for": ["amorphous SiO₂ with 4.1 F per nm²; site 1; (*O)₃SiF; bond to *O (a back bond)", "amorphous SiO₂ with 4.1 OH per nm²; site 1; (*O)₃SiF; bond to *O (a back bond)", "α-cristobalite SiO₂(101) with 4.9 F per nm²; site 1; (*O)₃SiF; bond to *O (a back bond)", "α-cristobalite SiO₂(101) with 4.9 single silanols per nm²; site 1; (*O)₃SiF; bond to *O (a back bond)", "β-Si₃N₄(0001) with 6.0 F and 6.0 NH per nm²; site 1; (*N)₂(*NH)SiF; bond to *NH (a back bond)"], "about": "Plane-wave PAW DFT on slabs in VASP 6.6.1, with no zero-point terms. A learned potential proposed the structures, r²SCAN+rVV10 converged them, and any other method is a single point on those. Where 17 saddles from the same search were set against experiments, mostly for small molecules on silicon and metals, r²SCAN+rVV10's energy from the gas was off by 0.38 eV on average (70% of their mean size), and too low in 16. Against seven measured activation energies of eliminations from silanes, halodisilanes and germanes in the gas, r²SCAN+rVV10 with zero-point terms was off by 0.18 eV on average (8%), and missed our mark on the changes between like reactions (0.28 eV off, or about 100% of their mean size). On those molecules ωB97M-V (7%) and CCSD(T) (5%) met our marks. The highest step of one atom's removal didn't predict the measured activation energies of eight whole etches of Si and SiO₂, and missed our mark. Three of those, all by halogens or their atoms, had a stage for which no path to a stable product was found, and the other five were off by 0.8 eV on average (about 80%). These checks, and any counts of repeated searches, are from calculations in our DFT code, another code. The quickest 26 of 28 steps that were searched afresh in both codes had the same sort of outcome, though in one a search found only a part of the path. Their r²SCAN+rVV10 barriers and other energies differed by a mean 0.018 eV (under 2%), and by at most 0.05 eV but for two reaction energies (0.13 and 0.28 eV), whose searches probably found different products. The other 2 weren't compared. RPBE has no dispersion term, so can put a state that dispersion binds, as it does a large adsorbed molecule, far too high. The methods' agreement is therefore also counted without it. A value “on a cluster” is a hybrid's on the slab, corrected to the named method on a cluster that is cut from it, and so isn't independent of that hybrid's."}, {"for": ["amorphous Si₃N₄ with 4.3 F and 4.3 NH per nm²; site 1; (*N)₃SiF; bond to *N (a back bond)", "amorphous Si₃N₄ with 4.3 F and 4.3 NH per nm²; site 2; (*N)₂(*NH)SiF; bond to *NH (a back bond)"], "about": "Plane-wave PAW DFT on slabs in VASP 6.6.1, with no zero-point terms. A learned potential proposed the structures, r²SCAN+rVV10 converged them, and any other method is a single point on those. Where 17 saddles from the same search were set against experiments, mostly for small molecules on silicon and metals, r²SCAN+rVV10's energy from the gas was off by 0.38 eV on average (70% of their mean size), and too low in 16. Against seven measured activation energies of eliminations from silanes, halodisilanes and germanes in the gas, r²SCAN+rVV10 with zero-point terms was off by 0.18 eV on average (8%), and missed our mark on the changes between like reactions (0.28 eV off, or about 100% of their mean size). On those molecules ωB97M-V (7%) and CCSD(T) (5%) met our marks. The highest step of one atom's removal didn't predict the measured activation energies of eight whole etches of Si and SiO₂, and missed our mark. Three of those, all by halogens or their atoms, had a stage for which no path to a stable product was found, and the other five were off by 0.8 eV on average (about 80%). These checks, and any counts of repeated searches, are from calculations in our DFT code, another code. The quickest 26 of 28 steps that were searched afresh in both codes had the same sort of outcome, though in one a search found only a part of the path. Their r²SCAN+rVV10 barriers and other energies differed by a mean 0.018 eV (under 2%), and by at most 0.05 eV but for two reaction energies (0.13 and 0.28 eV), whose searches probably found different products. The other 2 weren't compared. RPBE has no dispersion term, so can put a state that dispersion binds, as it does a large adsorbed molecule, far too high. The methods' agreement is therefore also counted without it."}], "members": [{"member": "amorphous SiO₂ with 4.1 F per nm²; site 1; (*O)₃SiF; bond to *O (a back bond)", "note": "Its own record lists a doubt.", "r²SCAN+rVV10": -0.33, "CCSD(T) on a cluster": -0.24, "HSE06-D3(BJ)": -0.23, "rev-vdW-DF2": -0.25, "RPBE": 0.23, "ωB97M-V on a cluster": -0.24}, {"member": "amorphous SiO₂ with 4.1 OH per nm²; site 1; (*O)₃SiF; bond to *O (a back bond)", "note": "Its own record lists a doubt. It counts from a form of the surface 0.25 eV below the prepared one.", "r²SCAN+rVV10": -0.36, "CCSD(T) on a cluster": -0.26, "HSE06-D3(BJ)": -0.25, "rev-vdW-DF2": -0.28, "RPBE": 0.25, "ωB97M-V on a cluster": -0.27}, {"member": "amorphous Si₃N₄ with 4.3 F and 4.3 NH per nm²; site 1; (*N)₃SiF; bond to *N (a back bond)", "note": "Its own record lists a doubt.", "r²SCAN+rVV10": -0.31, "HSE06-D3(BJ)": -0.23, "rev-vdW-DF2": -0.25, "RPBE": 0.13}, {"member": "amorphous Si₃N₄ with 4.3 F and 4.3 NH per nm²; site 2; (*N)₂(*NH)SiF; bond to *NH (a back bond)", "note": "Its own record lists a doubt.", "r²SCAN+rVV10": -0.29, "HSE06-D3(BJ)": -0.2, "rev-vdW-DF2": -0.22, "RPBE": 0.17}, {"member": "α-cristobalite SiO₂(101) with 4.9 F per nm²; site 1; (*O)₃SiF; bond to *O (a back bond)", "r²SCAN+rVV10": -0.24, "CCSD(T) on a cluster": -0.15, "HSE06-D3(BJ)": -0.14, "rev-vdW-DF2": -0.17, "RPBE": 0.16, "ωB97M-V on a cluster": -0.16}, {"member": "α-cristobalite SiO₂(101) with 4.9 single silanols per nm²; site 1; (*O)₃SiF; bond to *O (a back bond)", "r²SCAN+rVV10": -0.24, "CCSD(T) on a cluster": -0.17, "HSE06-D3(BJ)": -0.15, "rev-vdW-DF2": -0.17, "RPBE": 0.13, "ωB97M-V on a cluster": -0.18}, {"member": "β-Si₃N₄(0001) with 6.0 F and 6.0 NH per nm²; site 1; (*N)₂(*NH)SiF; bond to *NH (a back bond)", "note": "Its own record lists a doubt.", "r²SCAN+rVV10": -0.28, "CCSD(T) on a cluster": -0.18, "HSE06-D3(BJ)": -0.17, "rev-vdW-DF2": -0.2, "RPBE": 0.19, "ωB97M-V on a cluster": -0.18}], "agreement": {"margin": 0.03, "all methods but CCSD(T) on a cluster and RPBE and ωB97M-V on a cluster": {"on_each_member's_sign": {"agree": 7, "disagree": 0}, "on_each_pair's_order": {"agree": 11, "disagree": 0, "too_close_to_tell": 10}}, "all methods": {"on_each_member's_sign": {"agree": 0, "disagree": 7}, "on_each_pair's_order": {"agree": 0, "disagree": 11, "too_close_to_tell": 10}}, "HSE06-D3(BJ) against r²SCAN+rVV10": {"on_each_member's_sign": {"agree": 7, "disagree": 0}, "on_each_pair's_order": {"agree": 11, "disagree": 0, "too_close_to_tell": 10}, "mean_difference": 0.0971, "mean_absolute_difference_as_percent_of_the_mean_size": 33.2, "mean_absolute_difference_in_changes_between_members_as_percent_of_their_mean_size": 24.6}, "rev-vdW-DF2 against r²SCAN+rVV10": {"on_each_member's_sign": {"agree": 7, "disagree": 0}, "on_each_pair's_order": {"agree": 11, "disagree": 0, "too_close_to_tell": 10}, "mean_difference": 0.0729, "mean_absolute_difference_as_percent_of_the_mean_size": 24.9, "mean_absolute_difference_in_changes_between_members_as_percent_of_their_mean_size": 15.8}, "RPBE against r²SCAN+rVV10": {"on_each_member's_sign": {"agree": 0, "disagree": 7}, "on_each_pair's_order": {"agree": 0, "disagree": 11, "too_close_to_tell": 10}, "mean_difference": 0.473, "mean_absolute_difference_as_percent_of_the_mean_size": 161.5, "mean_absolute_difference_in_changes_between_members_as_percent_of_their_mean_size": 187.7}, "CCSD(T) on a cluster against r²SCAN+rVV10": {"on_each_member's_sign": {"agree": 5, "disagree": 0}, "on_each_pair's_order": {"agree": 6, "disagree": 0, "too_close_to_tell": 4}, "mean_difference": 0.09, "mean_absolute_difference_as_percent_of_the_mean_size": 31.0, "mean_absolute_difference_in_changes_between_members_as_percent_of_their_mean_size": 21.2}, "ωB97M-V on a cluster against r²SCAN+rVV10": {"on_each_member's_sign": {"agree": 5, "disagree": 0}, "on_each_pair's_order": {"agree": 6, "disagree": 0, "too_close_to_tell": 4}, "mean_difference": 0.084, "mean_absolute_difference_as_percent_of_the_mean_size": 29.0, "mean_absolute_difference_in_changes_between_members_as_percent_of_their_mean_size": 27.3}}}, {"quantity": "the reaction energy, in eV", "methods_and_checks": [{"for": ["amorphous SiO₂ with 4.1 F per nm²; site 1; (*O)₃SiF; bond to *O (a back bond)", "amorphous SiO₂ with 4.1 OH per nm²; site 1; (*O)₃SiF; bond to *O (a back bond)", "α-cristobalite SiO₂(101) with 4.9 F per nm²; site 1; (*O)₃SiF; bond to *O (a back bond)", "α-cristobalite SiO₂(101) with 4.9 single silanols per nm²; site 1; (*O)₃SiF; bond to *O (a back bond)", "β-Si₃N₄(0001) with 6.0 F and 6.0 NH per nm²; site 1; (*N)₂(*NH)SiF; bond to *NH (a back bond)"], "about": "Plane-wave PAW DFT on slabs in VASP 6.6.1, with no zero-point terms. A learned potential proposed the structures, r²SCAN+rVV10 converged them, and any other method is a single point on those. Where 17 saddles from the same search were set against experiments, mostly for small molecules on silicon and metals, r²SCAN+rVV10's energy from the gas was off by 0.38 eV on average (70% of their mean size), and too low in 16. Against seven measured activation energies of eliminations from silanes, halodisilanes and germanes in the gas, r²SCAN+rVV10 with zero-point terms was off by 0.18 eV on average (8%), and missed our mark on the changes between like reactions (0.28 eV off, or about 100% of their mean size). On those molecules ωB97M-V (7%) and CCSD(T) (5%) met our marks. The highest step of one atom's removal didn't predict the measured activation energies of eight whole etches of Si and SiO₂, and missed our mark. Three of those, all by halogens or their atoms, had a stage for which no path to a stable product was found, and the other five were off by 0.8 eV on average (about 80%). These checks, and any counts of repeated searches, are from calculations in our DFT code, another code. The quickest 26 of 28 steps that were searched afresh in both codes had the same sort of outcome, though in one a search found only a part of the path. Their r²SCAN+rVV10 barriers and other energies differed by a mean 0.018 eV (under 2%), and by at most 0.05 eV but for two reaction energies (0.13 and 0.28 eV), whose searches probably found different products. The other 2 weren't compared. RPBE has no dispersion term, so can put a state that dispersion binds, as it does a large adsorbed molecule, far too high. The methods' agreement is therefore also counted without it. A value “on a cluster” is a hybrid's on the slab, corrected to the named method on a cluster that is cut from it, and so isn't independent of that hybrid's."}, {"for": ["amorphous Si₃N₄ with 4.3 F and 4.3 NH per nm²; site 1; (*N)₃SiF; bond to *N (a back bond)", "amorphous Si₃N₄ with 4.3 F and 4.3 NH per nm²; site 2; (*N)₂(*NH)SiF; bond to *NH (a back bond)"], "about": "Plane-wave PAW DFT on slabs in VASP 6.6.1, with no zero-point terms. A learned potential proposed the structures, r²SCAN+rVV10 converged them, and any other method is a single point on those. Where 17 saddles from the same search were set against experiments, mostly for small molecules on silicon and metals, r²SCAN+rVV10's energy from the gas was off by 0.38 eV on average (70% of their mean size), and too low in 16. Against seven measured activation energies of eliminations from silanes, halodisilanes and germanes in the gas, r²SCAN+rVV10 with zero-point terms was off by 0.18 eV on average (8%), and missed our mark on the changes between like reactions (0.28 eV off, or about 100% of their mean size). On those molecules ωB97M-V (7%) and CCSD(T) (5%) met our marks. The highest step of one atom's removal didn't predict the measured activation energies of eight whole etches of Si and SiO₂, and missed our mark. Three of those, all by halogens or their atoms, had a stage for which no path to a stable product was found, and the other five were off by 0.8 eV on average (about 80%). These checks, and any counts of repeated searches, are from calculations in our DFT code, another code. The quickest 26 of 28 steps that were searched afresh in both codes had the same sort of outcome, though in one a search found only a part of the path. Their r²SCAN+rVV10 barriers and other energies differed by a mean 0.018 eV (under 2%), and by at most 0.05 eV but for two reaction energies (0.13 and 0.28 eV), whose searches probably found different products. The other 2 weren't compared. RPBE has no dispersion term, so can put a state that dispersion binds, as it does a large adsorbed molecule, far too high. The methods' agreement is therefore also counted without it."}], "members": [{"member": "amorphous SiO₂ with 4.1 F per nm²; site 1; (*O)₃SiF; bond to *O (a back bond)", "note": "Its own record lists a doubt.", "r²SCAN+rVV10": -1.4, "CCSD(T) on a cluster": -1.32, "HSE06-D3(BJ)": -1.28, "rev-vdW-DF2": -1.33, "RPBE": -0.86, "ωB97M-V on a cluster": -1.31}, {"member": "amorphous SiO₂ with 4.1 OH per nm²; site 1; (*O)₃SiF; bond to *O (a back bond)", "note": "Its own record lists a doubt. It counts from a form of the surface 0.25 eV below the prepared one.", "r²SCAN+rVV10": -1.5, "CCSD(T) on a cluster": -1.39, "HSE06-D3(BJ)": -1.35, "rev-vdW-DF2": -1.4, "RPBE": -0.89, "ωB97M-V on a cluster": -1.38}, {"member": "amorphous Si₃N₄ with 4.3 F and 4.3 NH per nm²; site 1; (*N)₃SiF; bond to *N (a back bond)", "note": "Its own record lists a doubt. It's to the lowest product found, which is at another bond or site than the path. The path's own is +0.54 eV in r²SCAN+rVV10.", "r²SCAN+rVV10": -0.99, "HSE06-D3(BJ)": -0.73, "rev-vdW-DF2": -0.74, "RPBE": 0.22}, {"member": "amorphous Si₃N₄ with 4.3 F and 4.3 NH per nm²; site 2; (*N)₂(*NH)SiF; bond to *NH (a back bond)", "note": "Its own record lists a doubt. It's to the lowest product found. The lowest product also has N54–Si62 formed, which its energy includes.", "r²SCAN+rVV10": 1.63, "HSE06-D3(BJ)": 1.91, "rev-vdW-DF2": 1.68, "RPBE": 2.75}, {"member": "α-cristobalite SiO₂(101) with 4.9 F per nm²; site 1; (*O)₃SiF; bond to *O (a back bond)", "r²SCAN+rVV10": 0.38, "CCSD(T) on a cluster": 0.56, "HSE06-D3(BJ)": 0.64, "rev-vdW-DF2": 0.58, "RPBE": 1.47, "ωB97M-V on a cluster": 0.56}, {"member": "α-cristobalite SiO₂(101) with 4.9 single silanols per nm²; site 1; (*O)₃SiF; bond to *O (a back bond)", "r²SCAN+rVV10": 0.28, "CCSD(T) on a cluster": 0.45, "HSE06-D3(BJ)": 0.53, "rev-vdW-DF2": 0.5, "RPBE": 1.42, "ωB97M-V on a cluster": 0.45}, {"member": "β-Si₃N₄(0001) with 6.0 F and 6.0 NH per nm²; site 1; (*N)₂(*NH)SiF; bond to *NH (a back bond)", "note": "Its own record lists a doubt. It's to the lowest product found. The path's own is +2.65 eV in r²SCAN+rVV10.", "r²SCAN+rVV10": 2.31, "HSE06-D3(BJ)": 2.64, "rev-vdW-DF2": 2.45, "RPBE": 3.73}], "agreement": {"margin": 0.03, "all methods but CCSD(T) on a cluster and RPBE and ωB97M-V on a cluster": {"on_each_member's_sign": {"agree": 7, "disagree": 0}, "on_each_pair's_order": {"agree": 21, "disagree": 0}}, "all methods": {"on_each_member's_sign": {"agree": 6, "disagree": 1}, "on_each_pair's_order": {"agree": 20, "disagree": 0, "too_close_to_tell": 1}}, "HSE06-D3(BJ) against r²SCAN+rVV10": {"on_each_member's_sign": {"agree": 7, "disagree": 0}, "on_each_pair's_order": {"agree": 21, "disagree": 0}, "mean_difference": 0.236, "mean_absolute_difference_as_percent_of_the_mean_size": 19.4, "mean_absolute_difference_in_changes_between_members_as_percent_of_their_mean_size": 4.8}, "rev-vdW-DF2 against r²SCAN+rVV10": {"on_each_member's_sign": {"agree": 7, "disagree": 0}, "on_each_pair's_order": {"agree": 21, "disagree": 0}, "mean_difference": 0.147, "mean_absolute_difference_as_percent_of_the_mean_size": 12.1, "mean_absolute_difference_in_changes_between_members_as_percent_of_their_mean_size": 5.3}, "RPBE against r²SCAN+rVV10": {"on_each_member's_sign": {"agree": 6, "disagree": 1}, "on_each_pair's_order": {"agree": 20, "disagree": 0, "too_close_to_tell": 1}, "mean_difference": 1.02, "mean_absolute_difference_as_percent_of_the_mean_size": 84.0, "mean_absolute_difference_in_changes_between_members_as_percent_of_their_mean_size": 20.6}, "CCSD(T) on a cluster against r²SCAN+rVV10": {"on_each_member's_sign": {"agree": 4, "disagree": 0}, "on_each_pair's_order": {"agree": 6, "disagree": 0}, "mean_difference": 0.135, "mean_absolute_difference_as_percent_of_the_mean_size": 15.2, "mean_absolute_difference_in_changes_between_members_as_percent_of_their_mean_size": 4.9}, "ωB97M-V on a cluster against r²SCAN+rVV10": {"on_each_member's_sign": {"agree": 4, "disagree": 0}, "on_each_pair's_order": {"agree": 6, "disagree": 0}, "mean_difference": 0.14, "mean_absolute_difference_as_percent_of_the_mean_size": 15.7, "mean_absolute_difference_in_changes_between_members_as_percent_of_their_mean_size": 4.4}}}]}